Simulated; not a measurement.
{"formula": "MnBr2", "space_group": "R-3m", "property": "altermagnetism and spin splitting", "method": {"name": "r²SCAN+U+rVV10 (U = 1.7 eV on Mn)", "program": "dft", "known_error": "Its classing of a given order agreed with a second analysis for all 137 antiferromagnets in our tests, so it is as sure as the calculated order and structure."}, "notes": ["These values belong to the calculated collinear order, which may well not be the real one, and another order would have others.", "The remaining notes are on the crystal's structure and ground state.", "In our tests on five chlorides and bromides, the gap in r²SCAN with a U was up to 1.5 eV too narrow.", "r²SCAN+U+rVV10 can choose the wrong magnetic order, or give one to a crystal that really has none."], "values": {"is_altermagnet": false, "largest_spin_moment_within_a_sphere_μB": 4.57}, "measured": ["Measured on MnBr2 (trigonal, P-3m1): ordered moment 5 μB (for Mn, 1.35 K)."], "structure": {"cell": {"a": 3.862, "c": 18.772}, "sites": [["Mn", "3a", 0, 0, 0], ["Br", "6c", 0, 0, 0.2525]], "relaxed_in": "r²SCAN+U+rVV10 (U = 1.7 eV on Mn)", "starting_structure": "a calculated one from the Materials Project"}, "ground_state": {"method": "r²SCAN+U+rVV10", "program": "dft", "energy_above_hull_meV_per_atom": 0, "magnetic_order": "antiferromagnetic"}, "notes_on_the_results": {"notes": ["In the calculated order, spins are parallel out to 3.86 Å, and opposed in all of the Mn–Mn pairs at 6.64 Å and in none at 6.69 Å. The real crystal's pattern can be another.", "It isn't an altermagnet, since a translation takes one spin's atoms to the other's, which makes the two spins' bands the same at every k-point. None of the orders that were searched is one."]}}